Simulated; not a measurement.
{"formula": "MgPtAg2", "space_group": "P4/mmm", "property": "plasma frequency and Fermi velocity", "method": {"name": "r²SCAN", "program": "The DFT code and BoltzTraP2 26.3.1", "known_error": "In our tests on 28 metals, its plasma frequencies missed the measured ones by 13% in the median and were mostly too high, most of all in the magnets Fe and FeSn, at 1.7 and 2.6 times the measured."}, "notes": ["BoltzTraP2 interpolated the bands from 715 irreducible k-points. The sums over the Fermi surface are at 300 K, without spin–orbit coupling. The plasma frequency is Drude's, unscreened. All electrons are taken to have one mean free path λ, which isn't calculated. Correlations that make electrons heavier are left out."], "structure": {"cell": {"a": 3.958, "c": 4.181}, "sites": [["Mg", "1a", 0, 0, 0], ["Pt", "1c", 0.5, 0.5, 0], ["Ag", "2e", 0, 0.5, 0.5]], "relaxed_in": "r²SCAN", "starting_structure": "a calculated one from the Alexandria database"}, "values": {"plasma_frequency_eV": 6.12, "rms_fermi_velocity_1e5_m_per_s": 10.2, "resistivity_times_mean_free_path_1e-16_ohm_m2": 14.2, "lowest_plasma_frequency_eV": 5.49, "highest_plasma_frequency_eV": 6.4, "resistivity_times_mean_free_path_along_best_axis_1e-16_ohm_m2": 13.1, "resistivity_times_mean_free_path_along_worst_axis_1e-16_ohm_m2": 16.8}, "ground_state": {"method": "r²SCAN", "program": "dft", "energy_above_hull_meV_per_atom": 108, "magnetic_order": "none"}, "notes_on_the_results": {"notes": ["The plasma frequency is 6.40 eV in the ab plane and 5.49 along c, with a root mean square of 6.12. On their own k-mesh, these sums have 0.23 states per eV and atom at the Fermi level.", "The resistivity times λ is 13.1 × 10⁻¹⁶ Ω m² in the ab plane and 16.8 along c, with a harmonic mean of 14.2."]}, "run_times": {"this_property": ["r²SCAN single point with band energies, 5 runs (4 atoms, 686 k-points): from 9 s (bands at 120 k-points) to 36 s (bands at 715 k-points) on 4 vCPUs (Intel Xeon), summing to 97 s.", "BoltzTraP2, band interpolation and Boltzmann transport, 3 runs (4 atoms, 3 bands): from 7 s (120 irreducible k-points) to 9 s (292 irreducible k-points) on 4 vCPUs, summing to 24 s.", "Together these used 8.1 vCPU-minutes."]}}